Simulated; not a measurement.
{"formula": "Ti2AlN", "space_group": "P6_3/mmc", "property": "vacancy", "of": {"defect": "Al vacancy", "charge": 0}, "method": {"name": "r²SCAN supercell, relaxed in a fixed cell", "program": "dft", "known_error": "In 25 pure metals the vacancy's energy was 0.3 eV from the measured one on average and up to 1.1 eV off; no alloy or metallic compound was checked, and of magnetic compounds only two oxides, whose O vacancies were 0.3 and 0.9 eV too high."}, "notes": ["It is in a supercell of 96 atoms that repeats every 10.3 Å.", "In the compound the chemical potential of Al is at most its element's, and wherever it is lower, the vacancy costs less by as much."], "caution": "Some of these results are doubtful; see the notes after them.", "values": {"formation_energy_with_its_atom_put_in_its_element_eV": 3.27, "the_same_with_no_atom_moved_eV": 3.31, "element_as": "fcc Al (space group Fm-3m)", "change_of_net_moment_muB": null}, "structure": {"cell": {"a": 2.977, "c": 13.607}, "sites": [["Ti", "4f", "1/3", "2/3", 0.5857], ["Al", "2c", "1/3", "2/3", 0.25], ["N", "2a", 0, 0, 0]], "relaxed_in": "r²SCAN", "starting_structure": "a calculated one from the Materials Project"}, "ground_state": {"method": "r²SCAN", "program": "dft", "energy_above_hull_meV_per_atom": 0, "magnetic_order": "none"}, "notes_on_the_results": {"notes": ["Relaxing moves the nearest atoms: 6 Ti by 0.01 Å outwards on average; 6 Al by 0.02 Å inwards on average.", "A learned potential (PET-OMat) gave DFT its first guess, and found no other low minimum by pushing the atoms around this vacancy.", "It came out with a moment of 1.3 μB, which isn't settled, since r²SCAN gives false moments to some non-magnetic metals."]}, "run_times": {"this_property": ["The learned potential PET-OMat, relaxations of a supercell with a vacancy (95 atoms, 1 defect position): 47 s on 16 vCPUs (AMD EPYC).", "r²SCAN relaxation in a fixed cell, 3 runs (18 k-points): from 2.6 min (96 atoms, 4 steps) to 6.0 min (95 atoms, spin-polarised, 3 steps) on 16 vCPUs (AMD EPYC), summing to 12 min.", "r²SCAN single point, 4 runs (95 atoms, spin-polarised): from 2.9 min (18 k-points) to 12 min (180 k-points) on 16 vCPUs (AMD EPYC), summing to 21 min.", "r²SCAN single point, 2 runs (8 atoms): 5 s (216 k-points) and 13 s (2,160 k-points) on 4 vCPUs (AMD EPYC).", "Together these used 9.1 vCPU-hours.", "Its runs, timed or not, include those on the perfect crystal, but not any shared ones behind its element's energy."]}}